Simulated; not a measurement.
{"formula": "ZnS", "space_group": "P3m1", "property": "large polarons", "method": {"name": "r²SCAN, by Fröhlich's model and Feynman's solution of it, from the band masses, the Born charges and the vibrations at Γ", "program": "dft", "known_error": "In our tests on six simple semiconductors and halides, the electrons' coupling lay within 20% of the value that follows from measurements in five (listed by Devreese, arXiv:cond-mat/0004497) and was half of it in CuCl (whose measured phonon we took from memory), and holes, edges of d or f bands and compounds of Pb, Bi or Po weren't tested."}, "notes": ["Masses are in electron masses, at the polar phonons' energy from each band edge, and α is the Fröhlich coupling. The model leaves out short-range forces, which can trap a carrier whatever its α.", "The remaining notes are on the crystal's structure and ground state.", "The gap in r²SCAN is typically 20 to 30% too narrow, by our tests."], "values": {"electron_frohlich_coupling": 0.535, "electron_polaron_binding_meV": 23, "electron_polaron_mass_m_e": 0.22, "hole_frohlich_coupling": 1.11, "hole_polaron_binding_meV": 48, "hole_polaron_mass_m_e": 1.5, "mean_longitudinal_polar_phonon_meV": 42}, "structure": {"cell": {"a": 3.809, "c": 24.933}, "sites": [["Zn", "1a", 0, 0, 0], ["Zn", "1a", 0, 0, 0.2502], ["Zn", "1a", 0, 0, 0.5004], ["Zn", "1b", "1/3", "2/3", 0.125], ["Zn", "1b", "1/3", "2/3", 0.3754], ["Zn", "1b", "1/3", "2/3", 0.7502], ["Zn", "1c", "2/3", "1/3", 0.6252], ["Zn", "1c", "2/3", "1/3", 0.8752], ["S", "1a", 0, 0, 0.0936], ["S", "1a", 0, 0, 0.3439], ["S", "1a", 0, 0, 0.594], ["S", "1b", "1/3", "2/3", 0.2187], ["S", "1b", "1/3", "2/3", 0.4691], ["S", "1b", "1/3", "2/3", 0.8439], ["S", "1c", "2/3", "1/3", 0.7188], ["S", "1c", "2/3", "1/3", 0.9688]], "relaxed_in": "r²SCAN", "starting_structure": "a calculated one from the Materials Project"}, "ground_state": {"method": "r²SCAN", "program": "dft", "energy_above_hull_meV_per_atom": 0, "magnetic_order": "none"}, "notes_on_the_results": {"notes": ["ε∞ is 5.41 and ε₀ is 8.47, and 1/ε∞ − 1/ε₀, as a mean over directions, is 0.0668. The longitudinal polar modes that screen most lie at about 42 meV.", "Electrons, at Γ: the conductivity mass is 0.20, and α uses ⟨√m⟩² = 0.20. Summed over the polar modes, α is 0.54, and with a mean phonon of 42 meV the length √(ħ/2mω) is 21.2 Å. The polaron is bound by 22.8 meV, and its mass is 0.22.", "Holes, at Γ: the conductivity mass is 1.2, and α uses ⟨√m⟩² = 0.86, over 2 bands. Summed over the polar modes, α is 1.11, and with a mean phonon of 42 meV the length √(ħ/2mω) is 10.2 Å. The polaron is bound by 47.7 meV, and its mass is 1.5. By direction and band, the masses run from about 0.27 to 2.0 or more, so one mass stands for them only roughly.", "Each band within 0.12 eV of an edge is calculated out to 0.4 Å⁻¹ from it, and interpolated smoothly between the calculated directions. The conductivity mass is from the carriers' mean squared speed in those bands, by Boltzmann's weights. Their kT is set to two fifths of the phonons' energy, so that a parabolic band's current would be carried at that energy.", "For the coupling and the range of masses, a band is taken as a parabola in each direction, which understates α and the polaron's mass where it flattens further out. Where it doesn't reach the phonons' energy, the parabola is fitted where it comes nearest to that, and is rough. In the coupling, a split-off band counts by its Boltzmann factor at 300 K, or is left out if it's over 0.04 eV away and flat in some direction. A polaron's mass is the conductivity mass times the factor that Feynman's whole solution gives for the ellipsoid that best fits its band."]}, "run_times": {"this_property": ["r²SCAN DFPT Γ-point phonons, permittivity and Born charges with their ground state (16 atoms, 98 k-points, further k-points of its own for the field's response): 85 s on 16 vCPUs (AMD EPYC).", "r²SCAN single point with band energies (16 atoms, 36 k-points, bands at 56 k-points): 14 s on 16 vCPUs (AMD EPYC).", "Together these used 26 vCPU-minutes."]}}